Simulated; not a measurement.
{"formula": "V2MoTe5Se", "space_group": "Cm", "property": "effective masses", "method": {"name": "r²SCAN+rVV10 without spin–orbit coupling or phonons, as the bare bands' conductivity masses, averaged over each edge's carriers at 300 K", "program": "The DFT code and BoltzTraP2 26.3.1", "known_error": "Our tests don't cover masses that fail their checks, or that are from a gap under 0.1 eV."}, "notes": ["Carrier masses, by BoltzTraP2 on the DFT code's bands in r²SCAN+rVV10 without spin–orbit coupling, whose gap is 0.08 eV. They are averaged over the carriers in all of a band edge's valleys at 300 K, with one relaxation time. The figures in these notes are only a guide, and aren't given as values.", "The magnetic cell is 4 times as large as the crystal's primitive cell. That folds the bands, so the next band can be the same one, brought from another wavevector.", "The remaining notes are on the crystal's structure and ground state.", "The ground state's band edges weren't searched for again with spin–orbit coupling, so its gap with that may be too wide. The ground state's two gaps alone don't show whether spin–orbit coupling has inverted the bands.", "r²SCAN+rVV10 can choose the wrong magnetic order, or give one to a crystal that really has none."], "caution": "Some of these results are doubtful; see the notes after them.", "values": {"electron_mass_mₑ": null, "hole_mass_mₑ": null}, "structure": {"cell": {"a": 6.174, "b": 10.641, "c": 7.153, "beta": 106.24}, "sites": [["V", "4b", 0, 0.1625, 0], ["Mo", "2a", 0.4833, 0, -0.0011], ["Te", "2a", 0.2462, 0, 0.2681], ["Te", "4b", 0.0791, 0.3328, 0.7459], ["Te", "4b", 0.2449, 0.3335, 0.2536], ["Se", "2a", 0.0847, 0, 0.7767]], "relaxed_in": "r²SCAN+rVV10", "starting_structure": "a calculated one, made by putting other elements into a structure from the Materials Project or the Crystallography Open Database and relaxing it with the learned potential PET-OMat"}, "ground_state": {"method": "r²SCAN+rVV10", "program": "dft", "energy_above_hull_meV_per_atom": 134, "magnetic_order": "antiferromagnetic"}, "notes_on_the_results": {"notes": ["Electrons: 0.92 mₑ along b, 1.56 at 3° from c and 9.21 at 3° from the normal to the bc plane, with a harmonic mean of 1.63. Within the layers the mass runs from 0.92 mₑ along b to 7.38 along a, with a harmonic mean of 1.64. Their density-of-states mass, with all bands and valleys, is 2.66 mₑ. At the edge's own wavevector, the next band of its spin lies 0.12 eV higher. Among the states within 0.1 eV of the edge, that vertical distance falls to about 0.03 eV.", "Holes: 0.66 mₑ normal to the ab plane, 1.14 along b and 1.49 along a, with a harmonic mean of 0.98. Within the layers the mass runs from 1.14 mₑ along b to 1.49 along a, with a harmonic mean of 1.29. Their density-of-states mass, with all bands and valleys, is 2.45 mₑ. At the edge's own wavevector, the next band of its spin lies 0.23 eV lower. Among the states within 0.1 eV of the edge, that vertical distance falls to about 0.08 eV.", "With a gap under 0.1 eV the masses are unsure, since a slight error in the levels could close it, or change a light mass greatly.", "The remaining notes are on the crystal's structure and ground state.", "In its magnetic order, a distortion shifts atoms by up to 0.04 Å, which is averaged out in the structure that is given.", "Calculated moments can open a gap as narrow as this crystal's in one that is really a metal, as r²SCAN's do in TaSe₂, though a real gap may also be wider."]}, "run_times": {"this_property": ["r²SCAN+rVV10 single point with band energies, 9 runs (36 atoms, 128 k-points, spin-polarised): from 1.8 min (bands at 2 k-points) to 12 min (bands at 260 k-points) on 16 vCPUs (AMD EPYC), summing to 65 min.", "BoltzTraP2, band interpolation and Boltzmann transport (36 atoms, 22 bands, 660 irreducible k-points): 14 s on 4 vCPUs (AMD EPYC).", "Together these used 17 vCPU-hours."]}}